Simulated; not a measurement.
{"material": "amorphous La₀.₉Ti₀.₁O₁.₅₅ on 4H-SiC", "family": "amorphous insulators on GaN and silicon carbide", "design": {"channel": "4H-SiC", "host": "La", "guest": "Ti", "share": 0.1, "nitrogen": 0}, "what": "one periodic stack of partly crystallised La₀.₉Ti₀.₁O₁.₅₅ and 4H-SiC(0001), with two interfaces", "formula": "La30Ti3C120H24O63Si120", "method": "Quenched from the melt with the learned potential PET-MAD, and partly relaxed in r²SCAN with the channel's inner planes held. The barriers use this stack's line-up, HSE06 edges for the channel, and dielectric-dependent PBE0 edges for the vibrating glass. The channel is two mirrored halves, whose backs are capped with hydrogen and face each other across a gap.", "check_against_measurements": {"summary": "Barriers for holes were compared with 18 photoemission values from three groups, mostly of simple oxides on GaN. A change of insulator within one group's values was 0.63 eV off, against 1.03 eV for predicting no change, but among the metal oxides alone it was hardly better than predicting no change. Barriers for electrons failed the same check (1.6 eV off, no better than no change), and oxynitrides, the interface's own dipole and the other properties are unchecked.", "properties": {"barrier for holes": {"bar": "missed, with an error in a change of 0.63 eV, where 0.5 was allowed and predicting no change gives 1.03", "least_change_taken_as_resolved": "0.65 eV"}}, "failed": {"barrier for electrons": "an error in a change of 1.63 eV, against a bar of 0.50 and 1.60 for predicting no change"}}, "known_limit": "Against 12 measured cases on GaN and SiC, ten of this method's conduction edges were within about 0.8 eV, as often high as low. MgO's was about 3 eV too low, and that of an oxide of Al and Ti 1.5 eV too high. So a change in the barrier for electrons between insulators was no better than predicting none.", "caveats": ["By our own rule, a cell is partly crystallised if its cations' strongest Bragg peak is over half a perfect crystal's. Glassy ones have 0.15 to 0.4 of it, and some lie between.", "The hybrid's gaps of these glasses can miss those of real films by about 2 eV either way. Silica's is 9.9 eV against a measured 8.9 (Afanas'ev and Stesmans, 2000), and MgO's barriers on GaN are 2.3 eV for holes and 0.1 for electrons, against a measured 1.2 and 2.8 (Supardan and colleagues, 2019)."], "quench_ps": 13.8, "partly_crystallised": true, "strongest_bragg_peak_of_the_cations": 0.555, "barriers_ev": {"electrons": 0.827, "holes": 1.155}, "r2scan_gap_at_one_k_point_ev": 1.746, "largest_force_left_ev_angstrom": 0.099, "structure_from_learned_potential": {"lattice_angstrom": [[9.228, 5.328, 0.0], [-9.228, 5.328, 0.0], [0.0, 0.0, 45.753]], "sites_fractional": [["Si", 0.0021, 0.5002, 0.6001], ["Si", 0.1665, 0.8331, 0.6003], ["Si", 0.0001, 0.0016, 0.5986], ["Si", 0.1659, 0.3334, 0.5988], ["Si", 0.3375, 0.6623, 0.5987], ["Si", 0.3365, 0.1712, 0.5989], ["Si", 0.5015, 0.5, 0.5941], ["Si", 0.6661, 0.8338, 0.5996], ["Si", 0.4944, 0.9958, 0.5997], ["Si", 0.67, 0.3357, 0.6014], ["Si", 0.8325, 0.6704, 0.5988], ["Si", 0.8344, 0.1689, 0.6002], ["C", 0.1697, 0.6671, 0.5862], ["C", 0.3315, 0.0008, 0.5856], ["C", 0.1671, 0.1671, 0.5853], ["C", 0.3324, 0.4965, 0.5836], ["C", 0.5006, 0.8329, 0.5853], ["C", 0.5043, 0.3335, 0.5847], ["C", 0.667, 0.6695, 0.5843], ["C", 0.833, 0.001, 0.5857], ["C", 0.6649, 0.1658, 0.5867], ["C", 0.8349, 0.5024, 0.5862], ["C", 0.0011, 0.8349, 0.5854], ["C", 0.9998, 0.3337, 0.5853], ["Si", 0.167, 0.6668, 0.5446], ["Si", 0.3328, 0.9999, 0.5443], ["Si", 0.1664, 0.1664, 0.544], ["Si", 0.3329, 0.4993, 0.543], ["Si", 0.5003, 0.8336, 0.5441], ["Si", 0.5011, 0.3332, 0.5436], ["Si", 0.6667, 0.6673, 0.5433], ["Si", 0.8331, 0.0003, 0.5442], ["Si", 0.6663, 0.1667, 0.5449], ["Si", 0.8336, 0.5001, 0.5446], ["Si", 0.0006, 0.8336, 0.5441], ["Si", 0.9996, 0.3334, 0.5442], ["C", 0.1667, 0.5, 0.5303], ["C", 0.3333, 0.8333, 0.5303], ["C", 0.1667, 1.0, 0.5303], ["C", 0.3333, 0.3333, 0.5303], ["C", 0.5, 0.6667, 0.5303], ["C", 0.5, 0.1667, 0.5303], ["C", 0.6667, 0.5, 0.5303], ["C", 0.8333, 0.8333, 0.5303], ["C", 0.6667, 1.0, 0.5303], ["C", 0.8333, 0.3333, 0.5303], ["C", 0.0, 0.6667, 0.5303], ["C", 0.0, 0.1667, 0.5303], ["Si", 0.1667, 0.5, 0.4889], ["Si", 0.3333, 0.8333, 0.4889], ["Si", 0.1667, 1.0, 0.4889], ["Si", 0.3333, 0.3333, 0.4889], ["Si", 0.5, 0.6667, 0.4889], ["Si", 0.5, 0.1667, 0.4889], ["Si", 0.6667, 0.5, 0.4889], ["Si", 0.8333, 0.8333, 0.4889], ["Si", 0.6667, 1.0, 0.4889], ["Si", 0.8333, 0.3333, 0.4889], ["Si", 0.0, 0.6667, 0.4889], ["Si", 0.0, 0.1667, 0.4889], ["C", 0.1667, 0.6667, 0.4751], ["C", 0.3333, 0.0, 0.4751], ["C", 0.1667, 0.1667, 0.4751], ["C", 0.3333, 0.5, 0.4751], ["C", 0.5, 0.8333, 0.4751], ["C", 0.5, 0.3333, 0.4751], ["C", 0.6667, 0.6667, 0.4751], ["C", 0.8333, 0.0, 0.4751], ["C", 0.6667, 0.1667, 0.4751], ["C", 0.8333, 0.5, 0.4751], ["C", 0.0, 0.8333, 0.4751], ["C", 0.0, 0.3333, 0.4751], ["Si", 0.1667, 0.6667, 0.4339], ["Si", 0.3333, 0.0, 0.4339], ["Si", 0.1667, 0.1667, 0.4339], ["Si", 0.3333, 0.5, 0.4339], ["Si", 0.5, 0.8333, 0.4339], ["Si", 0.5, 0.3333, 0.4339], ["Si", 0.6667, 0.6667, 0.4339], ["Si", 0.8333, 0.0, 0.4339], ["Si", 0.6667, 0.1667, 0.4339], ["Si", 0.8333, 0.5, 0.4339], ["Si", 0.0, 0.8333, 0.4339], ["Si", 0.0, 0.3333, 0.4339], ["C", 1.0, 0.5, 0.4202], ["C", 0.1667, 0.8333, 0.4202], ["C", 0.0, 0.0, 0.4202], ["C", 0.1667, 0.3333, 0.4202], ["C", 0.3333, 0.6667, 0.4202], ["C", 0.3333, 0.1667, 0.4202], ["C", 0.5, 0.5, 0.4202], ["C", 0.6667, 0.8333, 0.4202], ["C", 0.5, 1.0, 0.4202], ["C", 0.6667, 0.3333, 0.4202], ["C", 0.8333, 0.6667, 0.4202], ["C", 0.8333, 0.1667, 0.4202], ["Si", 1.0, 0.5, 0.3788], ["Si", 0.1667, 0.8333, 0.3788], ["Si", 0.0, 0.0, 0.3788], ["Si", 0.1667, 0.3333, 0.3788], ["Si", 0.3333, 0.6667, 0.3788], ["Si", 0.3333, 0.1667, 0.3788], ["Si", 0.5, 0.5, 0.3788], ["Si", 0.6667, 0.8333, 0.3788], ["Si", 0.5, 1.0, 0.3788], ["Si", 0.6667, 0.3333, 0.3788], ["Si", 0.8333, 0.6667, 0.3788], ["Si", 0.8333, 0.1667, 0.3788], ["C", 0.1667, 0.6667, 0.3651], ["C", 0.3333, 0.0, 0.3651], ["C", 0.1667, 0.1667, 0.3651], ["C", 0.3333, 0.5, 0.3651], ["C", 0.5, 0.8333, 0.3651], ["C", 0.5, 0.3333, 0.3651], ["C", 0.6667, 0.6667, 0.3651], ["C", 0.8333, 0.0, 0.3651], ["C", 0.6667, 0.1667, 0.3651], ["C", 0.8333, 0.5, 0.3651], ["C", 0.0, 0.8333, 0.3651], ["C", 0.0, 0.3333, 0.3651], ["H", 0.1667, 0.6667, 0.3417], ["H", 0.3333, 0.0, 0.3417], ["H", 0.1667, 0.1667, 0.3417], ["H", 0.3333, 0.5, 0.3417], ["H", 0.5, 0.8333, 0.3417], ["H", 0.5, 0.3333, 0.3417], ["H", 0.6667, 0.6667, 0.3417], ["H", 0.8333, 0.0, 0.3417], ["H", 0.6667, 0.1667, 0.3417], ["H", 0.8333, 0.5, 0.3417], ["H", 0.0, 0.8333, 0.3417], ["H", 0.0, 0.3333, 0.3417], ["Si", 0.9979, 0.4972, 0.9978], ["Si", 0.1669, 0.8413, 0.9999], ["Si", 0.9966, 0.9997, 0.9999], ["Si", 0.1627, 0.3348, 0.9992], ["Si", 0.3339, 0.6711, 0.9977], ["Si", 0.3289, 0.1658, 0.9998], ["Si", 0.5062, 0.4994, 0.9989], ["Si", 0.6662, 0.832, 1.0], ["Si", 0.4998, 0.0095, 0.9996], ["Si", 0.6696, 0.3353, 0.0053], ["Si", 0.8354, 0.6683, 0.9985], ["Si", 0.8305, 0.1659, 0.9993], ["C", 0.1654, 0.6687, 0.0119], ["C", 0.3331, 0.0037, 0.0144], ["C", 0.1643, 0.1675, 0.0133], ["C", 0.3362, 0.5026, 0.0119], ["C", 0.4997, 0.8381, 0.0124], ["C", 0.4974, 0.3308, 0.0139], ["C", 0.668, 0.6661, 0.0136], ["C", 0.8318, 0.0001, 0.0136], ["C", 0.6675, 0.1672, 0.0151], ["C", 0.8364, 0.5037, 0.0138], ["C", 0.9986, 0.835, 0.0138], ["C", 0.9971, 0.3332, 0.0136], ["Si", 0.1664, 0.6668, 0.054], ["Si", 0.3332, 0.0005, 0.0552], ["Si", 0.1661, 0.1667, 0.0548], ["Si", 0.3341, 0.5009, 0.054], ["Si", 0.4995, 0.834, 0.0543], ["Si", 0.4993, 0.3328, 0.0554], ["Si", 0.6669, 0.6665, 0.0548], ["Si", 0.8333, 0.0001, 0.0549], ["Si", 0.667, 0.1665, 0.0558], ["Si", 0.8344, 0.5009, 0.0552], ["Si", 0.9994, 0.8335, 0.0549], ["Si", 0.9995, 0.3335, 0.0547], ["C", 0.1667, 0.5, 0.0687], ["C", 0.3333, 0.8333, 0.0687], ["C", 0.1667, 1.0, 0.0687], ["C", 0.3333, 0.3333, 0.0687], ["C", 0.5, 0.6667, 0.0687], ["C", 0.5, 0.1667, 0.0687], ["C", 0.6667, 0.5, 0.0687], ["C", 0.8333, 0.8333, 0.0687], ["C", 0.6667, 1.0, 0.0687], ["C", 0.8333, 0.3333, 0.0687], ["C", 0.0, 0.6667, 0.0687], ["C", 0.0, 0.1667, 0.0687], ["Si", 0.1667, 0.5, 0.1101], ["Si", 0.3333, 0.8333, 0.1101], ["Si", 0.1667, 1.0, 0.1101], ["Si", 0.3333, 0.3333, 0.1101], ["Si", 0.5, 0.6667, 0.1101], ["Si", 0.5, 0.1667, 0.1101], ["Si", 0.6667, 0.5, 0.1101], ["Si", 0.8333, 0.8333, 0.1101], ["Si", 0.6667, 1.0, 0.1101], ["Si", 0.8333, 0.3333, 0.1101], ["Si", 0.0, 0.6667, 0.1101], ["Si", 0.0, 0.1667, 0.1101], ["C", 0.1667, 0.6667, 0.1238], ["C", 0.3333, 0.0, 0.1238], ["C", 0.1667, 0.1667, 0.1238], ["C", 0.3333, 0.5, 0.1238], ["C", 0.5, 0.8333, 0.1238], ["C", 0.5, 0.3333, 0.1238], ["C", 0.6667, 0.6667, 0.1238], ["C", 0.8333, 0.0, 0.1238], ["C", 0.6667, 0.1667, 0.1238], ["C", 0.8333, 0.5, 0.1238], ["C", 0.0, 0.8333, 0.1238], ["C", 0.0, 0.3333, 0.1238], ["Si", 0.1667, 0.6667, 0.1651], ["Si", 0.3333, 0.0, 0.1651], ["Si", 0.1667, 0.1667, 0.1651], ["Si", 0.3333, 0.5, 0.1651], ["Si", 0.5, 0.8333, 0.1651], ["Si", 0.5, 0.3333, 0.1651], ["Si", 0.6667, 0.6667, 0.1651], ["Si", 0.8333, 0.0, 0.1651], ["Si", 0.6667, 0.1667, 0.1651], ["Si", 0.8333, 0.5, 0.1651], ["Si", 0.0, 0.8333, 0.1651], ["Si", 0.0, 0.3333, 0.1651], ["C", 1.0, 0.5, 0.1787], ["C", 0.1667, 0.8333, 0.1787], ["C", 0.0, 0.0, 0.1787], ["C", 0.1667, 0.3333, 0.1787], ["C", 0.3333, 0.6667, 0.1787], ["C", 0.3333, 0.1667, 0.1787], ["C", 0.5, 0.5, 0.1787], ["C", 0.6667, 0.8333, 0.1787], ["C", 0.5, 1.0, 0.1787], ["C", 0.6667, 0.3333, 0.1787], ["C", 0.8333, 0.6667, 0.1787], ["C", 0.8333, 0.1667, 0.1787], ["Si", 1.0, 0.5, 0.2201], ["Si", 0.1667, 0.8333, 0.2201], ["Si", 0.0, 0.0, 0.2201], ["Si", 0.1667, 0.3333, 0.2201], ["Si", 0.3333, 0.6667, 0.2201], ["Si", 0.3333, 0.1667, 0.2201], ["Si", 0.5, 0.5, 0.2201], ["Si", 0.6667, 0.8333, 0.2201], ["Si", 0.5, 1.0, 0.2201], ["Si", 0.6667, 0.3333, 0.2201], ["Si", 0.8333, 0.6667, 0.2201], ["Si", 0.8333, 0.1667, 0.2201], ["C", 0.1667, 0.6667, 0.2339], ["C", 0.3333, 0.0, 0.2339], ["C", 0.1667, 0.1667, 0.2339], ["C", 0.3333, 0.5, 0.2339], ["C", 0.5, 0.8333, 0.2339], ["C", 0.5, 0.3333, 0.2339], ["C", 0.6667, 0.6667, 0.2339], ["C", 0.8333, 0.0, 0.2339], ["C", 0.6667, 0.1667, 0.2339], ["C", 0.8333, 0.5, 0.2339], ["C", 0.0, 0.8333, 0.2339], ["C", 0.0, 0.3333, 0.2339], ["H", 0.1667, 0.6667, 0.2573], ["H", 0.3333, 0.0, 0.2573], ["H", 0.1667, 0.1667, 0.2573], ["H", 0.3333, 0.5, 0.2573], ["H", 0.5, 0.8333, 0.2573], ["H", 0.5, 0.3333, 0.2573], ["H", 0.6667, 0.6667, 0.2573], ["H", 0.8333, 0.0, 0.2573], ["H", 0.6667, 0.1667, 0.2573], ["H", 0.8333, 0.5, 0.2573], ["H", 0.0, 0.8333, 0.2573], ["H", 0.0, 0.3333, 0.2573], ["O", 0.7913, 0.32, 0.6961], ["O", 0.0527, 0.3172, 0.7291], ["La", 0.3454, 0.6647, 0.8683], ["La", 0.5906, 0.6971, 0.7207], ["O", 0.0133, 0.8122, 0.8045], ["O", 0.0933, 0.9108, 0.91], ["La", 0.7857, 0.7725, 0.9255], ["O", 0.4861, 0.9085, 0.707], ["La", 0.6942, 0.4018, 0.8662], ["O", 0.6675, 0.8235, 0.9648], ["O", 0.9153, 0.5305, 0.8368], ["O", 0.4601, 0.3384, 0.7616], ["O", 0.6742, 0.3419, 0.637], ["O", 0.1865, 0.3125, 0.7873], ["La", 0.5746, 0.2762, 0.9402], ["La", 0.568, 0.9127, 0.9306], ["La", 0.4139, 0.0245, 0.8695], ["O", 0.876, 0.1288, 0.801], ["La", 0.8299, 0.1733, 0.7542], ["O", 0.1729, 0.3404, 0.6341], ["O", 0.294, 0.9842, 0.7608], ["La", 0.6432, 0.3742, 0.7281], ["La", 0.78, 0.0476, 0.8551], ["O", 0.2977, 0.108, 0.8284], ["O", 0.3541, 0.6432, 0.6333], ["O", 0.0791, 0.6603, 0.7634], ["O", 0.219, 0.8057, 0.8513], ["O", 0.0042, 0.4983, 0.6357], ["La", 0.6455, 0.1129, 0.6694], ["La", 0.0577, 0.0544, 0.8021], ["O", 0.5299, 0.8903, 0.855], ["O", 0.5068, 0.0435, 0.9646], ["La", 0.8637, 0.551, 0.6677], ["O", 0.4752, 0.9764, 0.6351], ["La", 0.1995, 0.0324, 0.6686], ["O", 0.4318, 0.6243, 0.7565], ["O", 0.9897, 0.4887, 0.9624], ["La", 0.2344, 0.8051, 0.8007], ["O", 0.1521, 0.3357, 0.9642], ["La", 0.1355, 0.6925, 0.9315], ["O", 0.9194, 0.8162, 0.6859], ["La", 0.5094, 0.2021, 0.7974], ["La", 0.0215, 0.3902, 0.8197], ["O", 0.4429, 0.1607, 0.7027], ["O", 0.0075, 0.2701, 0.8612], ["La", 0.2967, 0.7475, 0.6701], ["O", 0.1594, 0.1944, 0.9172], ["O", 0.7954, 0.007, 0.9054], ["La", 0.1927, 0.5589, 0.7377], ["O", 0.0217, 0.0252, 0.7501], ["O", 0.5271, 0.6878, 0.9082], ["La", 0.025, 0.3208, 0.6743], ["La", 0.8318, 0.5719, 0.7919], ["O", 0.1649, 0.834, 0.636], ["O", 0.1712, 0.5148, 0.9069], ["O", 0.2524, 0.6015, 0.8128], ["O", 0.6747, 0.8316, 0.6355], ["O", 0.8057, 0.0006, 0.6849], ["O", 0.6027, 0.5133, 0.693], ["La", 0.2291, 0.2403, 0.7385], ["O", 0.9954, 0.003, 0.6352], ["O", 0.3715, 0.5872, 0.6951], ["Ti", 0.1517, 0.0466, 0.939], ["O", 0.9708, 0.9857, 0.8494], ["O", 0.0854, 0.5663, 0.6932], ["O", 0.5822, 0.1271, 0.75], ["O", 0.7279, 0.2656, 0.9073], ["O", 0.8116, 0.1574, 0.9643], ["O", 0.2229, 0.8867, 0.7047], ["O", 0.8137, 0.6276, 0.8905], ["O", 0.8232, 0.6857, 0.6339], ["Ti", 0.4103, 0.0104, 0.7269], ["O", 0.7692, 0.6367, 0.7451], ["La", 0.2131, 0.2227, 0.8676], ["O", 0.1723, 0.8701, 0.9649], ["La", 0.0212, 0.8174, 0.7358], ["O", 0.5224, 0.4824, 0.9637], ["O", 0.3354, 0.6775, 0.9618], ["O", 0.623, 0.1834, 0.84], ["La", 0.9525, 0.2659, 0.9242], ["La", 0.4085, 0.4425, 0.6602], ["O", 0.3464, 0.4494, 0.8515], ["O", 0.3242, 0.1659, 0.9632], ["O", 0.8239, 0.3619, 0.7747], ["La", 0.3475, 0.4842, 0.933], ["O", 0.3465, 0.1923, 0.6342], ["O", 0.8425, 0.6667, 0.9633], ["O", 0.2127, 0.2476, 0.6875], ["O", 0.8391, 0.1744, 0.6357], ["La", 0.411, 0.4943, 0.8013], ["O", 0.3536, 0.8502, 0.9064], ["La", 0.9973, 0.7849, 0.8597], ["Ti", 0.8379, 0.8898, 0.6602], ["O", 0.9967, 0.9979, 0.9633], ["O", 0.4514, 0.2513, 0.895], ["O", 0.6085, 0.4418, 0.8172]]}, "structure_after_r2scan": {"lattice_angstrom": [[9.228, 5.328, 0.0], [-9.228, 5.328, 0.0], [0.0, 0.0, 45.753]], "sites_fractional": [["Si", 0.0035, 0.4998, 0.6004], ["Si", 0.1674, 0.8308, 0.6001], ["Si", 0.9988, 0.9987, 0.5993], ["Si", 0.1636, 0.3306, 0.5989], ["Si", 0.3399, 0.6642, 0.5992], ["Si", 0.3333, 0.1677, 0.5988], ["Si", 0.5011, 0.5001, 0.5888], ["Si", 0.6665, 0.8356, 0.5993], ["Si", 0.4954, 0.9971, 0.6005], ["Si", 0.67, 0.3363, 0.601], ["Si", 0.8324, 0.6678, 0.5987], ["Si", 0.8345, 0.1673, 0.6007], ["C", 0.1708, 0.6657, 0.5862], ["C", 0.332, 0.0001, 0.5857], ["C", 0.1651, 0.1649, 0.5855], ["C", 0.3319, 0.496, 0.5838], ["C", 0.5011, 0.834, 0.5854], ["C", 0.5023, 0.333, 0.5848], ["C", 0.667, 0.669, 0.5844], ["C", 0.8339, 0.0005, 0.5856], ["C", 0.6657, 0.1663, 0.5871], ["C", 0.8359, 0.502, 0.5861], ["C", 0.0005, 0.8329, 0.5857], ["C", 0.9992, 0.3328, 0.5855], ["Si", 0.1675, 0.6669, 0.5447], ["Si", 0.3326, 0.9994, 0.5445], ["Si", 0.1652, 0.1653, 0.5442], ["Si", 0.3319, 0.4991, 0.5426], ["Si", 0.5003, 0.8344, 0.5443], ["Si", 0.5004, 0.3322, 0.5429], ["Si", 0.6675, 0.6681, 0.5427], ["Si", 0.8334, 0.0007, 0.5444], ["Si", 0.6669, 0.1666, 0.5452], ["Si", 0.8346, 0.5002, 0.5446], ["Si", 0.0007, 0.8332, 0.5444], ["Si", 0.9991, 0.3327, 0.5444], ["C", 0.1667, 0.5, 0.5303], ["C", 0.3333, 0.8333, 0.5303], ["C", 0.1667, 1.0, 0.5303], ["C", 0.3333, 0.3333, 0.5303], ["C", 0.5, 0.6667, 0.5303], ["C", 0.5, 0.1667, 0.5303], ["C", 0.6667, 0.5, 0.5303], ["C", 0.8333, 0.8333, 0.5303], ["C", 0.6667, 1.0, 0.5303], ["C", 0.8333, 0.3333, 0.5303], ["C", 0.0, 0.6667, 0.5303], ["C", 0.0, 0.1667, 0.5303], ["Si", 0.1667, 0.5, 0.4889], ["Si", 0.3333, 0.8333, 0.4889], ["Si", 0.1667, 1.0, 0.4889], ["Si", 0.3333, 0.3333, 0.4889], ["Si", 0.5, 0.6667, 0.4889], ["Si", 0.5, 0.1667, 0.4889], ["Si", 0.6667, 0.5, 0.4889], ["Si", 0.8333, 0.8333, 0.4889], ["Si", 0.6667, 1.0, 0.4889], ["Si", 0.8333, 0.3333, 0.4889], ["Si", 0.0, 0.6667, 0.4889], ["Si", 0.0, 0.1667, 0.4889], ["C", 0.1667, 0.6667, 0.4751], ["C", 0.3333, 0.0, 0.4751], ["C", 0.1667, 0.1667, 0.4751], ["C", 0.3333, 0.5, 0.4751], ["C", 0.5, 0.8333, 0.4751], ["C", 0.5, 0.3333, 0.4751], ["C", 0.6667, 0.6667, 0.4751], ["C", 0.8333, 0.0, 0.4751], ["C", 0.6667, 0.1667, 0.4751], ["C", 0.8333, 0.5, 0.4751], ["C", 0.0, 0.8333, 0.4751], ["C", 0.0, 0.3333, 0.4751], ["Si", 0.1667, 0.6667, 0.4339], ["Si", 0.3333, 0.0, 0.4339], ["Si", 0.1667, 0.1667, 0.4339], ["Si", 0.3333, 0.5, 0.4339], ["Si", 0.5, 0.8333, 0.4339], ["Si", 0.5, 0.3333, 0.4339], ["Si", 0.6667, 0.6667, 0.4339], ["Si", 0.8333, 0.0, 0.4339], ["Si", 0.6667, 0.1667, 0.4339], ["Si", 0.8333, 0.5, 0.4339], ["Si", 0.0, 0.8333, 0.4339], ["Si", 0.0, 0.3333, 0.4339], ["C", 1.0, 0.5, 0.4202], ["C", 0.1667, 0.8333, 0.4202], ["C", 0.0, 0.0, 0.4202], ["C", 0.1667, 0.3333, 0.4202], ["C", 0.3333, 0.6667, 0.4202], ["C", 0.3333, 0.1667, 0.4202], ["C", 0.5, 0.5, 0.4202], ["C", 0.6667, 0.8333, 0.4202], ["C", 0.5, 1.0, 0.4202], ["C", 0.6667, 0.3333, 0.4202], ["C", 0.8333, 0.6667, 0.4202], ["C", 0.8333, 0.1667, 0.4202], ["Si", 1.0, 0.5, 0.3788], ["Si", 0.1667, 0.8333, 0.3788], ["Si", 0.0, 0.0, 0.3788], ["Si", 0.1667, 0.3333, 0.3788], ["Si", 0.3333, 0.6667, 0.3788], ["Si", 0.3333, 0.1667, 0.3788], ["Si", 0.5, 0.5, 0.3788], ["Si", 0.6667, 0.8333, 0.3788], ["Si", 0.5, 1.0, 0.3788], ["Si", 0.6667, 0.3333, 0.3788], ["Si", 0.8333, 0.6667, 0.3788], ["Si", 0.8333, 0.1667, 0.3788], ["C", 0.1667, 0.6667, 0.3651], ["C", 0.3333, 0.0, 0.3651], ["C", 0.1667, 0.1667, 0.3651], ["C", 0.3333, 0.5, 0.3651], ["C", 0.5, 0.8333, 0.3651], ["C", 0.5, 0.3333, 0.3651], ["C", 0.6667, 0.6667, 0.3651], ["C", 0.8333, 0.0, 0.3651], ["C", 0.6667, 0.1667, 0.3651], ["C", 0.8333, 0.5, 0.3651], ["C", 0.0, 0.8333, 0.3651], ["C", 0.0, 0.3333, 0.3651], ["H", 0.1667, 0.6667, 0.3417], ["H", 0.3333, 0.0, 0.3417], ["H", 0.1667, 0.1667, 0.3417], ["H", 0.3333, 0.5, 0.3417], ["H", 0.5, 0.8333, 0.3417], ["H", 0.5, 0.3333, 0.3417], ["H", 0.6667, 0.6667, 0.3417], ["H", 0.8333, 0.0, 0.3417], ["H", 0.6667, 0.1667, 0.3417], ["H", 0.8333, 0.5, 0.3417], ["H", 0.0, 0.8333, 0.3417], ["H", 0.0, 0.3333, 0.3417], ["Si", 0.9976, 0.4948, 0.9978], ["Si", 0.1657, 0.8386, 0.9999], ["Si", 0.9959, 0.9975, 0.0002], ["Si", 0.161, 0.3316, 0.9996], ["Si", 0.333, 0.6681, 0.9978], ["Si", 0.3277, 0.1623, 1.0], ["Si", 0.5075, 0.4998, 0.9991], ["Si", 0.6659, 0.8303, 0.9996], ["Si", 0.497, 0.0043, 0.9997], ["Si", 0.6682, 0.3335, 0.0096], ["Si", 0.8346, 0.6677, 0.9989], ["Si", 0.8311, 0.1647, 0.9992], ["C", 0.1644, 0.6668, 0.0119], ["C", 0.332, 0.0008, 0.0145], ["C", 0.1641, 0.1656, 0.0135], ["C", 0.3355, 0.4999, 0.0118], ["C", 0.4993, 0.8357, 0.0124], ["C", 0.4974, 0.3294, 0.0139], ["C", 0.6679, 0.6655, 0.0139], ["C", 0.8313, 0.9989, 0.0135], ["C", 0.6662, 0.1656, 0.0147], ["C", 0.8349, 0.5011, 0.0137], ["C", 0.9983, 0.8332, 0.0141], ["C", 0.9964, 0.3315, 0.0139], ["Si", 0.1665, 0.6665, 0.0539], ["Si", 0.3325, 0.9994, 0.0551], ["Si", 0.1656, 0.1658, 0.0547], ["Si", 0.3341, 0.5008, 0.0539], ["Si", 0.4991, 0.8333, 0.0541], ["Si", 0.4984, 0.3323, 0.056], ["Si", 0.6669, 0.667, 0.0547], ["Si", 0.8336, 0.9999, 0.0547], ["Si", 0.6668, 0.1657, 0.0561], ["Si", 0.8348, 0.5011, 0.0557], ["Si", 0.9993, 0.8335, 0.0548], ["Si", 0.9996, 0.333, 0.0546], ["C", 0.1667, 0.5, 0.0687], ["C", 0.3333, 0.8333, 0.0687], ["C", 0.1667, 1.0, 0.0687], ["C", 0.3333, 0.3333, 0.0687], ["C", 0.5, 0.6667, 0.0687], ["C", 0.5, 0.1667, 0.0687], ["C", 0.6667, 0.5, 0.0687], ["C", 0.8333, 0.8333, 0.0687], ["C", 0.6667, 1.0, 0.0687], ["C", 0.8333, 0.3333, 0.0687], ["C", 0.0, 0.6667, 0.0687], ["C", 0.0, 0.1667, 0.0687], ["Si", 0.1667, 0.5, 0.1101], ["Si", 0.3333, 0.8333, 0.1101], ["Si", 0.1667, 1.0, 0.1101], ["Si", 0.3333, 0.3333, 0.1101], ["Si", 0.5, 0.6667, 0.1101], ["Si", 0.5, 0.1667, 0.1101], ["Si", 0.6667, 0.5, 0.1101], ["Si", 0.8333, 0.8333, 0.1101], ["Si", 0.6667, 1.0, 0.1101], ["Si", 0.8333, 0.3333, 0.1101], ["Si", 0.0, 0.6667, 0.1101], ["Si", 0.0, 0.1667, 0.1101], ["C", 0.1667, 0.6667, 0.1238], ["C", 0.3333, 0.0, 0.1238], ["C", 0.1667, 0.1667, 0.1238], ["C", 0.3333, 0.5, 0.1238], ["C", 0.5, 0.8333, 0.1238], ["C", 0.5, 0.3333, 0.1238], ["C", 0.6667, 0.6667, 0.1238], ["C", 0.8333, 0.0, 0.1238], ["C", 0.6667, 0.1667, 0.1238], ["C", 0.8333, 0.5, 0.1238], ["C", 0.0, 0.8333, 0.1238], ["C", 0.0, 0.3333, 0.1238], ["Si", 0.1667, 0.6667, 0.1651], ["Si", 0.3333, 0.0, 0.1651], ["Si", 0.1667, 0.1667, 0.1651], ["Si", 0.3333, 0.5, 0.1651], ["Si", 0.5, 0.8333, 0.1651], ["Si", 0.5, 0.3333, 0.1651], ["Si", 0.6667, 0.6667, 0.1651], ["Si", 0.8333, 0.0, 0.1651], ["Si", 0.6667, 0.1667, 0.1651], ["Si", 0.8333, 0.5, 0.1651], ["Si", 0.0, 0.8333, 0.1651], ["Si", 0.0, 0.3333, 0.1651], ["C", 1.0, 0.5, 0.1787], ["C", 0.1667, 0.8333, 0.1787], ["C", 0.0, 0.0, 0.1787], ["C", 0.1667, 0.3333, 0.1787], ["C", 0.3333, 0.6667, 0.1787], ["C", 0.3333, 0.1667, 0.1787], ["C", 0.5, 0.5, 0.1787], ["C", 0.6667, 0.8333, 0.1787], ["C", 0.5, 1.0, 0.1787], ["C", 0.6667, 0.3333, 0.1787], ["C", 0.8333, 0.6667, 0.1787], ["C", 0.8333, 0.1667, 0.1787], ["Si", 1.0, 0.5, 0.2201], ["Si", 0.1667, 0.8333, 0.2201], ["Si", 0.0, 0.0, 0.2201], ["Si", 0.1667, 0.3333, 0.2201], ["Si", 0.3333, 0.6667, 0.2201], ["Si", 0.3333, 0.1667, 0.2201], ["Si", 0.5, 0.5, 0.2201], ["Si", 0.6667, 0.8333, 0.2201], ["Si", 0.5, 1.0, 0.2201], ["Si", 0.6667, 0.3333, 0.2201], ["Si", 0.8333, 0.6667, 0.2201], ["Si", 0.8333, 0.1667, 0.2201], ["C", 0.1667, 0.6667, 0.2339], ["C", 0.3333, 0.0, 0.2339], ["C", 0.1667, 0.1667, 0.2339], ["C", 0.3333, 0.5, 0.2339], ["C", 0.5, 0.8333, 0.2339], ["C", 0.5, 0.3333, 0.2339], ["C", 0.6667, 0.6667, 0.2339], ["C", 0.8333, 0.0, 0.2339], ["C", 0.6667, 0.1667, 0.2339], ["C", 0.8333, 0.5, 0.2339], ["C", 0.0, 0.8333, 0.2339], ["C", 0.0, 0.3333, 0.2339], ["H", 0.1667, 0.6667, 0.2573], ["H", 0.3333, 0.0, 0.2573], ["H", 0.1667, 0.1667, 0.2573], ["H", 0.3333, 0.5, 0.2573], ["H", 0.5, 0.8333, 0.2573], ["H", 0.5, 0.3333, 0.2573], ["H", 0.6667, 0.6667, 0.2573], ["H", 0.8333, 0.0, 0.2573], ["H", 0.6667, 0.1667, 0.2573], ["H", 0.8333, 0.5, 0.2573], ["H", 0.0, 0.8333, 0.2573], ["H", 0.0, 0.3333, 0.2573], ["O", 0.7786, 0.2791, 0.6937], ["O", 0.0408, 0.2894, 0.7275], ["La", 0.3487, 0.6515, 0.8689], ["La", 0.5911, 0.6794, 0.7191], ["O", 0.0085, 0.7936, 0.8056], ["O", 0.0961, 0.9021, 0.9096], ["La", 0.7735, 0.7485, 0.9252], ["O", 0.4688, 0.8728, 0.7058], ["La", 0.7023, 0.3796, 0.8642], ["O", 0.6664, 0.8189, 0.9646], ["O", 0.9225, 0.5081, 0.8366], ["O", 0.4578, 0.3156, 0.7629], ["O", 0.6684, 0.3527, 0.6359], ["O", 0.1878, 0.3219, 0.7808], ["La", 0.5636, 0.2579, 0.9379], ["La", 0.5755, 0.9155, 0.9298], ["La", 0.4214, 0.0121, 0.8699], ["O", 0.8939, 0.1233, 0.8041], ["La", 0.8357, 0.1569, 0.7566], ["O", 0.1732, 0.34, 0.634], ["O", 0.297, 0.9593, 0.762], ["La", 0.6396, 0.3434, 0.7273], ["La", 0.7817, 0.029, 0.8552], ["O", 0.3009, 0.0816, 0.8279], ["O", 0.3602, 0.6426, 0.6334], ["O", 0.0743, 0.6306, 0.7655], ["O", 0.2169, 0.7834, 0.8534], ["O", 0.0064, 0.4992, 0.636], ["La", 0.6496, 0.0498, 0.6713], ["La", 0.0709, 0.0383, 0.802], ["O", 0.5332, 0.8743, 0.8568], ["O", 0.5042, 0.0361, 0.9648], ["La", 0.8455, 0.5239, 0.6677], ["O", 0.479, 0.9808, 0.6359], ["La", 0.2045, 0.0179, 0.6683], ["O", 0.4417, 0.616, 0.7573], ["O", 0.987, 0.4862, 0.9627], ["La", 0.2321, 0.7856, 0.8019], ["O", 0.1463, 0.3285, 0.9647], ["La", 0.1363, 0.6821, 0.9312], ["O", 0.9342, 0.7912, 0.6842], ["La", 0.5152, 0.1791, 0.796], ["La", 0.0527, 0.3782, 0.8251], ["O", 0.4234, 0.1407, 0.7067], ["O", 0.9868, 0.2469, 0.8682], ["La", 0.2738, 0.7177, 0.6713], ["O", 0.1609, 0.1838, 0.9193], ["O", 0.804, 0.9818, 0.9065], ["La", 0.1939, 0.5291, 0.7411], ["O", 0.0287, 0.0038, 0.7512], ["O", 0.5247, 0.6667, 0.9074], ["La", 0.0242, 0.3173, 0.675], ["La", 0.8319, 0.5497, 0.7916], ["O", 0.1671, 0.8275, 0.6357], ["O", 0.1733, 0.5043, 0.9071], ["O", 0.2716, 0.5996, 0.8134], ["O", 0.6781, 0.8343, 0.6348], ["O", 0.7682, 0.9152, 0.6884], ["O", 0.6019, 0.4956, 0.6914], ["La", 0.2298, 0.2179, 0.7364], ["O", 0.9928, 0.9907, 0.6361], ["O", 0.349, 0.5491, 0.696], ["Ti", 0.1492, 0.0271, 0.9405], ["O", 0.9812, 0.9739, 0.8497], ["O", 0.0681, 0.5471, 0.6961], ["O", 0.5815, 0.0892, 0.7482], ["O", 0.6684, 0.1781, 0.9062], ["O", 0.8087, 0.1555, 0.9643], ["O", 0.2188, 0.8677, 0.705], ["O", 0.8184, 0.5987, 0.8919], ["O", 0.8149, 0.6783, 0.634], ["Ti", 0.4027, 0.9833, 0.7274], ["O", 0.769, 0.611, 0.7443], ["La", 0.2035, 0.1874, 0.8703], ["O", 0.1704, 0.868, 0.9647], ["La", 0.0183, 0.7883, 0.7355], ["O", 0.5268, 0.4813, 0.9641], ["O", 0.3325, 0.6706, 0.9621], ["O", 0.6273, 0.1628, 0.8386], ["La", 0.9578, 0.2392, 0.924], ["La", 0.4005, 0.4207, 0.6601], ["O", 0.2834, 0.3945, 0.8457], ["O", 0.3253, 0.1626, 0.9637], ["O", 0.7863, 0.3322, 0.7718], ["La", 0.3444, 0.4729, 0.9343], ["O", 0.3438, 0.189, 0.6339], ["O", 0.8439, 0.6632, 0.964], ["O", 0.2097, 0.2299, 0.6862], ["O", 0.8405, 0.1673, 0.6363], ["La", 0.4149, 0.475, 0.7995], ["O", 0.3547, 0.836, 0.9069], ["La", 0.9969, 0.7642, 0.8601], ["Ti", 0.8376, 0.8498, 0.6589], ["O", 0.9953, 0.9928, 0.9637], ["O", 0.4442, 0.2401, 0.8954], ["O", 0.6123, 0.4258, 0.8198]]}, "definitions": "The barrier for holes is the channel's valence edge less the insulator's, and that for electrons is the insulator's conduction edge less the channel's. By our own rule, the glass's valence edge passes over one filled level for every 20 anions, which in oxides usually puts it 0.2 to 0.7 eV under the highest, and with nitrogen can put it further. Its conduction edge passes over up to as many empty levels that are spread over fewer than ten atoms.", "run_times": ["r²SCAN and HSE06 on the channel's crystal (8 atoms): 8 s on 16 vCPUs (Intel Xeon).", "melt, quench and vibrations of the glass with PET-MAD, 6 runs (92 atoms): 1,781 to 1,910 s each on 4 vCPUs (AMD EPYC).", "r²SCAN relaxation of the glass in the DFT code, 6 runs (92 atoms): 167 to 620 s each on 16 vCPUs (AMD EPYC).", "levels of the glass in the DFT code, once with HSE06 and twice with dielectric-dependent PBE0, 6 runs (92 atoms): 241 to 458 s each on 16 vCPUs (AMD EPYC, Intel Xeon).", "melt and quench of the insulator on the channel with PET-MAD, 10 runs (264 atoms): 790 to 2,253 s each on 16 vCPUs (AMD EPYC, Intel Xeon).", "r²SCAN relaxation of the stack in the DFT code, 10 runs (360 atoms): 262 to 537 s each on 16 vCPUs (Intel Xeon)."]}